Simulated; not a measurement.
{"formula": "ZrNb2Ir", "space_group": "F-43m", "property": "orbital make-up of the electronic states", "method": {"name": "r²SCAN, with Löwdin's projections of the states", "program": "our DFT code", "known_error": "In our tests on 61 crystals, our DFT code and VASP agreed within 0.05 eV on a centre and 1 point on a share nine times in ten, but another choice of orbitals often changes a share by 10 to 60% of itself, and typically moves a centre by 0.1 eV, or by 0.3 for an early metal's d and 0.7 for a metal's p."}, "notes": ["Our DFT code projects the states on free atoms' orbitals, made orthogonal by Löwdin's method, and our own script averages over energy, so counts and shares are approximate.", "A shell's centre is the mean energy of the middle 80% of its filled states, over all its element's atoms, and its marks are the means around their 10% and 90% points. Its count includes its share of the bonds, so a formally empty shell has one too.", "Energies are from the Fermi level, and states are counted down to −12 eV, or −17 for Zr 4d and Nb 4d. A shell may have gaps between its marks, so its centre is a mean and needn't be a level. Weight in a distant band can pull a mark far out, and the centre too.", "Densities of states are of both spins, and are converged to about 5%, except beside narrow peaks and in dips. Those at the Fermi level are averaged over about 0.1 eV, so beside a steep edge they take in its tail.", "The rest of the states lies in shells that aren't named, such as most elements' outer s, or in no orbital, as between the atoms. Most metals' empty p shells aren't projected on, so their neighbours' counts and shares take in part of that weight.", "These states are calculated without spin–orbit coupling, which would split Ir 5d."], "values": {"filled_shells": {"Zr 4d": {"electrons_per_atom": 3.1, "centre_eV": -2.25, "lower_mark_eV": -4.5, "upper_mark_eV": -0.5}, "Nb 4d": {"electrons_per_atom": 4.3, "centre_eV": -1.86, "lower_mark_eV": -4.3, "upper_mark_eV": -0.4}, "Ir 5d": {"electrons_per_atom": 7.8, "centre_eV": -3.37, "lower_mark_eV": -4.2, "upper_mark_eV": -1.4}}, "states_at_the_fermi_level_per_eV_per_atom": 0.68, "mean_states_per_eV_per_atom_in_ranges_from_the_fermi_level": {"−1.5 to 0 eV": 1.25, "−0.3 to 0 eV": 0.96, "0 to 0.3 eV": 0.55, "0 to 1.5 eV": 0.71}, "shares_at_the_fermi_level_percent": {"Nb 4d": 57, "Ir 5d": 18, "Zr 4d": 12, "the rest": 12}, "states_at_the_fermi_level_per_eV_per_atom_of_its_element": {"Zr 4d": 0.34, "Nb 4d": 0.78, "Ir 5d": 0.49}}, "structure": {"cell": {"a": 6.542}, "sites": [["Zr", "4a", 0, 0, 0], ["Nb", "4b", 0.5, 0.5, 0.5], ["Nb", "4c", 0.25, 0.25, 0.25], ["Ir", "4d", 0.75, 0.75, 0.75]], "relaxed_in": "r²SCAN", "starting_structure": "a calculated one from the Open Quantum Materials Database"}, "ground_state": {"method": "r²SCAN", "program": "our DFT code", "energy_above_hull_meV_per_atom": 108, "magnetic_order": "none"}, "notes_on_the_results": {"notes": ["Within 1.5 eV of the Fermi level the density of states, per eV and atom and averaged over about 0.1 eV, is highest (1.75) at −1.15 eV. It stays above half of that from −1.48 to −0.12 eV. Within 1.5 eV of the Fermi level it is lowest (0.19) at +0.50 eV."]}, "run_times": {"this_property": ["Our DFT code, r²SCAN single point with density of states (4 atoms, 10×10×10 k-mesh, 17×17×17 k-mesh for the density of states): 24 s on 4 vCPUs (Intel Xeon)."]}}